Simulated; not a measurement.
{"formula": "YAs3S6", "space_group": "P2_1/m", "property": "relaxed structure and formation energy", "method": {"name": "r²SCAN+rVV10", "program": "dft", "known_error": "On crystals of molecules or chains in our tests, it missed measured formation enthalpies by 0.07 eV per atom and volumes by 3% on average. Its competing phases and elements may have used one too. Put on one zero, their energies agreed within 0.13 meV per atom in nine of ten, but about one magnetic run in fifty ended in another state."}, "notes": ["The hull is built from a list of measured and predicted phases of these elements, in the same method. Most of those were relaxed by a learned potential and then loosely by DFT, which in a few left the potential's cell as it was.", "In our tests the cohesive energies of 22 transition metals missed by 0.4 eV per atom on average, and a compound carries its elements' errors in proportion.", "A label such as As1 counts that element's sites, in the structure's order.", "Our list of phases has no other structure of this formula, so none was compared."], "caution": "Some of these results are doubtful; see the notes after them.", "structure": {"cell": {"a": 11.205, "b": 3.626, "c": 11.377, "beta": 104.48}, "sites": [["Y", "2e", 0.1861, 0.25, 0.0307], ["As", "2e", 0.3332, 0.25, 0.4391], ["As", "2e", 0.6077, 0.25, 0.1491], ["As", "2e", 0.9508, 0.25, 0.7087], ["S", "2e", 0.1268, 0.25, 0.4452], ["S", "2e", 0.2525, 0.25, 0.7938], ["S", "2e", 0.6105, 0.25, 0.425], ["S", "2e", 0.619, 0.25, 0.9531], ["S", "2e", 0.7759, 0.25, 0.7728], ["S", "2e", 0.9683, 0.25, 0.1145]], "relaxed_in": "r²SCAN+rVV10", "before_relaxation": {"source": "a guess, made by putting other elements into a known structure and scaling its cell", "space_group": "P2_1/m", "cell": {"a": 11.101, "b": 3.722, "c": 11.464, "beta": 102.15}, "sites": [["Y", "2e", 0.1849, 0.25, 0.0284], ["As", "2e", 0.3357, 0.25, 0.4174], ["As", "2e", 0.5919, 0.25, 0.1557], ["As", "2e", 0.9723, 0.25, 0.7136], ["S", "2e", 0.1194, 0.25, 0.4374], ["S", "2e", 0.2584, 0.25, 0.802], ["S", "2e", 0.6177, 0.25, 0.4386], ["S", "2e", 0.6228, 0.25, 0.9549], ["S", "2e", 0.7863, 0.25, 0.7891], ["S", "2e", 0.9622, 0.25, 0.1043]]}}, "values": {"formation_energy_eV_per_atom": -0.693, "energy_above_hull_meV_per_atom": 43, "cohesive_energy_eV_per_atom": 3.89, "band_gap_eV": 0.84, "gap_is_direct": true, "least_direct_gap_eV": 0.84, "density_g_per_cm3": 3.76, "volume_Å3_per_atom": 22.38, "magnetic_order": "none", "dimensions_of_bonding": 1, "is_polar": false, "nearest_neighbours_Å": {"As–S": 2.26, "Y–S": 2.75}, "neighbours": {"Y": "8 S at 2.75 to 2.97 Å", "As1 and As2": "3 S at 2.26 to 2.38 Å [AsS₃ trigonal pyramid]", "As3": "5 S (1 at 2.26, 2 at 2.52 and 2 at 2.69 Å) [AsS₅ square pyramid]", "S1": "3 As (1 at 2.33 and 2 at 2.52 Å)", "S2": "2 As at 2.38 Å (99° apart) and 1 Y at 2.97 Å", "S3": "2 As at 2.36 Å (100° apart)", "S4 and S5": "1 As at 2.26 Å and 2 Y at 2.81 to 2.83 Å", "S6": "2 As at 2.69 Å and 3 Y (2 at 2.75 and 1 at 2.83 Å)"}, "shortest_distances_of_other_pairs_Å": {"Y–Y": 3.63}, "lowest_mixture_of_other_formulas": [{"formula": "As2S3", "space_group": "P2_1/c", "share_of_atoms": 0.75, "formation_energy_eV_per_atom": -0.172, "structure_is_from": "the Materials Project"}, {"formula": "Y2S3", "space_group": "Pnma", "share_of_atoms": 0.25, "formation_energy_eV_per_atom": -2.427, "structure_is_from": "the Materials Project"}], "energy_above_that_mixture_meV_per_atom": 43}, "notes_on_the_results": {"notes": ["DFT reaches this structure both by itself and after a learned potential has taken the relaxation's first steps. No distortion of lower symmetry was looked for, except any that an order of spins or orbitals brings, so the crystal may be unstable against one.", "Through its 8 S, Y shares faces with 2 Y, edges with 2 Y and 5 As, and corners with 2 As. Through its 3 S, As1 shares corners with 4 As (As–S–As 99 to 100°). Through its 3 S, As2 shares edges with 2 Y, and corners with 2 As (As–S–As 99°). Through its 5 S, As3 shares edges with 3 Y and 2 As, and corners with 2 Y and 2 As (As–S–As 99°).", "The strongest bonds, judged by their lengths, form chains, and the shortest contact between those is As–S at 3.10 Å.", "The formation energy is relative to hcp Y (ferromagnetic in r²SCAN+rVV10, unlike the real metal; the moments lower that metal by about 40 meV per Y atom), grey As and orthorhombic S₈.", "The Y₂S₃ in the mixture lies 10 meV per atom below a measured form, which is in space group P2_1/m (COD 4030479).", "No moments survive from a start with parallel spins.", "The band gap is direct, at a point near k = (0.29, 0, 0.18). Here k is in the reciprocal axes of the conventional cell.", "At its size, the gap in r²SCAN+rVV10 is typically 20 to 40% too narrow, by our tests, and can be under half the real one."]}, "run_times": {"relaxation_and_ground_state": ["The learned potential PET-MAD, first guess at the structure, which DFT may not use (20 atoms): 14 s on 4 vCPUs (AMD EPYC).", "r²SCAN+rVV10 single point, 4 runs (20 atoms): from 10 s (24 k-points, spin-polarised) to 16 s (128 k-points) on 16 vCPUs (AMD EPYC), summing to 54 s.", "r²SCAN+rVV10 relaxation, 4 runs (20 atoms): from 12 s (90 k-points, 2 steps) to 34 s (42 k-points, 12 steps) on 16 vCPUs (AMD EPYC), summing to 74 s.", "r²SCAN+rVV10 single point with band energies, 3 runs (20 atoms, 56 k-points): from 11 s (bands at 20 k-points) to 20 s (bands at 110 k-points) on 16 vCPUs (AMD EPYC), summing to 42 s.", "Together these used 46 vCPU-minutes."]}}